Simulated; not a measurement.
{"formula": "Cu5O2(AsO4)2", "space_group": "P-1", "property": "infrared spectrum", "method": {"name": "r²SCAN, from the harmonic vibrations at Γ and the Born charges, with those charges from Berry phases, and with the electronic permittivity in HSE06", "program": "dft", "known_error": "In our tests of r²SCAN on 200 measured infrared and Raman lines of 41 crystals, half of the frequencies were within 1.6% and nine in ten within 7%, soft ones worst, but no intensity was compared with a measurement; none of those tests was on a magnet."}, "notes": ["In our tests HSE06's electronic permittivity was 5% below the measured one in MnO, and 7 to 25% below PBEsol+U's in four oxides.", "By symmetry, the optical modes are 24Ag, seen in Raman spectra alone; and 24Au, seen in infrared spectra alone.", "Only a few kinds of bond are examined in naming a mode's motion, so it may also stretch others.", "The lines are at their harmonic, transverse frequencies. Stability away from Γ wasn't calculated. Intensities are areas, averaged over directions and for a mole of the formula as it's written. A relative one has the largest as 100, and is null where symmetry forbids the line. Only the main shares of the kinetic energy are given.", "The remaining notes are on the crystal's structure and ground state.", "r²SCAN can choose the wrong magnetic order, or give one to a crystal that really has none."], "caution": "The crystal's structure or ground state is in some doubt; see the notes after the results.", "values": {"infrared_active_lines": 24, "strongest_line_cm-1": 739, "its_intensity_km_per_mol": 1556, "total_intensity_km_per_mol": 9573, "highest_polar_longitudinal_frequency_cm-1": 893, "lines": [{"frequency_cm-1": 68, "symmetry": "Au", "relative_intensity": 0, "raman_active": false, "kinetic_energy": "Cu 80%, O 16%"}, {"frequency_cm-1": 81, "symmetry": "Ag", "relative_intensity": null, "raman_active": true, "kinetic_energy": "Cu 77%"}, {"frequency_cm-1": 84, "symmetry": "Ag", "relative_intensity": null, "raman_active": true, "kinetic_energy": "Cu 77%"}, {"frequency_cm-1": 101, "symmetry": "Au", "relative_intensity": 10, "raman_active": false, "kinetic_energy": "Cu 79%"}, {"frequency_cm-1": 121, "symmetry": "Au", "relative_intensity": 4, "raman_active": false, "kinetic_energy": "Cu 62%, O 27%"}, {"frequency_cm-1": 126, "symmetry": "Ag", "relative_intensity": null, "raman_active": true, "kinetic_energy": "Cu 53%, As 26%, O 21%"}, {"frequency_cm-1": 137, "symmetry": "Ag", "relative_intensity": null, "raman_active": true, "kinetic_energy": "O 45%, Cu 44%"}, {"frequency_cm-1": 140, "symmetry": "Au", "relative_intensity": 3, "raman_active": false, "kinetic_energy": "Cu 74%, O 21%"}, {"frequency_cm-1": 143, "symmetry": "Ag", "relative_intensity": null, "raman_active": true, "kinetic_energy": "As 34%, Cu 33%, O 33%"}, {"frequency_cm-1": 160, "symmetry": "Ag", "relative_intensity": null, "raman_active": true, "kinetic_energy": "O 46%, Cu 32%, As 22%"}, {"frequency_cm-1": 169, "symmetry": "Au", "relative_intensity": 7, "raman_active": false, "kinetic_energy": "O 65%, Cu 32%"}, {"frequency_cm-1": 188, "symmetry": "Ag", "relative_intensity": null, "raman_active": true, "kinetic_energy": "O 48%, Cu 47%"}, {"frequency_cm-1": 196, "symmetry": "Au", "relative_intensity": 2, "raman_active": false, "kinetic_energy": "Cu 78%, O 21%"}, {"frequency_cm-1": 207, "symmetry": "Ag", "relative_intensity": null, "raman_active": true, "kinetic_energy": "O 38%, Cu 32%, As 30%"}, {"frequency_cm-1": 214, "symmetry": "Au", "relative_intensity": 10, "raman_active": false, "kinetic_energy": "O 54%, Cu 39%"}, {"frequency_cm-1": 224, "symmetry": "Ag", "relative_intensity": null, "raman_active": true, "kinetic_energy": "O 56%, Cu 43%"}, {"frequency_cm-1": 233, "symmetry": "Au", "relative_intensity": 2, "raman_active": false, "kinetic_energy": "O 37%, As 32%, Cu 31%"}, {"frequency_cm-1": 244, "symmetry": "Au", "relative_intensity": 7, "raman_active": false, "kinetic_energy": "Cu 56%, O 41%"}, {"frequency_cm-1": 248, "symmetry": "Ag", "relative_intensity": null, "raman_active": true, "kinetic_energy": "Cu 54%, O 29%, As 17%"}, {"frequency_cm-1": 262, "symmetry": "Au", "relative_intensity": 15, "raman_active": false, "kinetic_energy": "Cu 66%, O 29%"}, {"frequency_cm-1": 276, "symmetry": "Ag", "relative_intensity": null, "raman_active": true, "kinetic_energy": "O 43%, Cu 37%, As 20%"}, {"frequency_cm-1": 286, "symmetry": "Au", "relative_intensity": 7, "raman_active": false, "kinetic_energy": "O 50%, As 26%, Cu 23%"}, {"frequency_cm-1": 290, "symmetry": "Ag", "relative_intensity": null, "raman_active": true, "kinetic_energy": "O 86%"}, {"frequency_cm-1": 308, "symmetry": "Au", "relative_intensity": 10, "raman_active": false, "kinetic_energy": "O 57%, Cu 27%, As 16%"}, {"frequency_cm-1": 344, "symmetry": "Au", "relative_intensity": 7, "raman_active": false, "kinetic_energy": "O 66%, As 24%"}, {"frequency_cm-1": 366, "symmetry": "Ag", "relative_intensity": null, "raman_active": true, "kinetic_energy": "O 78%"}, {"frequency_cm-1": 381, "symmetry": "Ag", "relative_intensity": null, "raman_active": true, "kinetic_energy": "O 94%"}, {"frequency_cm-1": 401, "symmetry": "Au", "relative_intensity": 12, "raman_active": false, "kinetic_energy": "O 90%"}, {"frequency_cm-1": 407, "symmetry": "Ag", "relative_intensity": null, "raman_active": true, "kinetic_energy": "O 91%"}, {"frequency_cm-1": 416, "symmetry": "Au", "relative_intensity": 21, "raman_active": false, "kinetic_energy": "O 78%"}, {"frequency_cm-1": 424, "symmetry": "Ag", "relative_intensity": null, "raman_active": true, "kinetic_energy": "O 78%"}, {"frequency_cm-1": 428, "symmetry": "Au", "relative_intensity": 42, "raman_active": false, "kinetic_energy": "O 79%, Cu 16%"}, {"frequency_cm-1": 455, "symmetry": "Au", "relative_intensity": 30, "raman_active": false, "kinetic_energy": "O 79%, Cu 16%"}, {"frequency_cm-1": 459, "symmetry": "Ag", "relative_intensity": null, "raman_active": true, "kinetic_energy": "O 81%"}, {"frequency_cm-1": 474, "symmetry": "Ag", "relative_intensity": null, "raman_active": true, "kinetic_energy": "O 88%"}, {"frequency_cm-1": 483, "symmetry": "Au", "relative_intensity": 30, "raman_active": false, "kinetic_energy": "O 86%"}, {"frequency_cm-1": 534, "symmetry": "Ag", "relative_intensity": null, "raman_active": true, "kinetic_energy": "O 82%, Cu 16%"}, {"frequency_cm-1": 535, "symmetry": "Au", "relative_intensity": 35, "raman_active": false, "kinetic_energy": "O 82%, Cu 16%"}, {"frequency_cm-1": 611, "symmetry": "Au", "relative_intensity": 56, "raman_active": false, "kinetic_energy": "O 85%"}, {"frequency_cm-1": 622, "symmetry": "Ag", "relative_intensity": null, "raman_active": true, "kinetic_energy": "O 91%"}, {"frequency_cm-1": 739, "symmetry": "Au", "relative_intensity": 100, "raman_active": false, "kinetic_energy": "O 84%, As 15%", "motion": "stretches As–O"}, {"frequency_cm-1": 768, "symmetry": "Ag", "relative_intensity": null, "raman_active": true, "kinetic_energy": "O 84%, As 16%", "motion": "stretches As–O"}, {"frequency_cm-1": 781, "symmetry": "Ag", "relative_intensity": null, "raman_active": true, "kinetic_energy": "O 85%, As 15%", "motion": "stretches As–O"}, {"frequency_cm-1": 789, "symmetry": "Au", "relative_intensity": 75, "raman_active": false, "kinetic_energy": "O 86%", "motion": "stretches As–O"}, {"frequency_cm-1": 800, "symmetry": "Ag", "relative_intensity": null, "raman_active": true, "kinetic_energy": "O 90%", "motion": "stretches As–O"}, {"frequency_cm-1": 802, "symmetry": "Au", "relative_intensity": 65, "raman_active": false, "kinetic_energy": "O 88%", "motion": "stretches As–O"}, {"frequency_cm-1": 821, "symmetry": "Ag", "relative_intensity": null, "raman_active": true, "kinetic_energy": "O 91%", "motion": "stretches As–O"}, {"frequency_cm-1": 824, "symmetry": "Au", "relative_intensity": 66, "raman_active": false, "kinetic_energy": "O 89%", "motion": "stretches As–O"}]}, "structure": {"cell": {"a": 5.133, "b": 6.236, "c": 6.3, "alpha": 100.51, "beta": 96.12, "gamma": 95.13}, "sites": [["Cu", "1a", 0, 0, 0], ["Cu", "2i", 0.1396, 0.6632, 0.2206], ["Cu", "2i", 0.2586, 0.1238, 0.5563], ["As", "2i", 0.4088, 0.6636, 0.7716], ["O", "2i", 0.0174, 0.9424, 0.2849], ["O", "2i", 0.1962, 0.436, 0.6655], ["O", "2i", 0.2838, 0.3902, 0.1508], ["O", "2i", 0.2924, 0.8079, 0.9912], ["O", "2i", 0.4215, 0.8164, 0.5723]], "relaxed_in": "r²SCAN", "starting_structure": "a calculated one from the Materials Project"}, "ground_state": {"method": "r²SCAN", "program": "dft", "energy_above_hull_meV_per_atom": 15, "magnetic_order": "antiferromagnetic"}, "notes_on_the_results": {"notes": ["The Born charges, as means over directions and each element's atoms, are 2.05 for Cu, 4.08 for As and −1.84 for O. A line's dipole needn't follow from the mean Born charges, since their principal values run from 1.25 to 2.82 for Cu and from −3.13 to −1.08 for O.", "The remaining notes are on the crystal's structure and ground state.", "Without a U, the gap in r²SCAN of a compound with moments on an open d shell can be several times too narrow."]}, "run_times": {"this_property": ["r²SCAN finite-difference Γ-point phonons with their ground state (34 atoms, 60 k-points, spin-polarised): 2.5 h on 16 vCPUs (AMD EPYC).", "r²SCAN single point with Berry-phase polarisation, 52 runs (34 atoms, 150 k-points, spin-polarised): 7.5 to 16 min each on 16 vCPUs, summing to 10 h.", "HSE06 single point (34 atoms, 24 k-points, spin-polarised): 98 s on 16 vCPUs (AMD EPYC).", "HSE06 DFPT permittivity and Born charges with their ground state (34 atoms, 24 k-points, spin-polarised): 68 min on 32 vCPUs (AMD EPYC).", "Together these used 238 vCPU-hours."]}}